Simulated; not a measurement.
{"title": "BH₂* + H* → BH* + H₂(g), at neighbouring atoms of two dimers in one row (Ge–BH₂ and Ge–H) on otherwise H-covered Si(001)-2×1", "sort": "elimination from an adsorbed fragment", "process": "epitaxy on Si from the vapour, or its doping, pretreatment or contamination", "equation": "BH₂* + H* → BH* + H₂(g)", "surface": "H-covered Si(001)-2×1: rows of dimers, eight to a cell. Each dangling bond bears H, except at the reacting site. The site is neighbouring atoms of two dimers in one row (Ge and Ge), of which the first bears BH₂ and the second H. In the equation, * marks a group on the surface.", "series": [{"series": "elimination from an adsorbed fragment, as the reaction changes (crystal: Si; face: (001)-2×1; cover of the other sites: H; site: neighbouring atoms of two dimers in one row; site's atoms: Ge and Ge)", "what_changes": "the reaction", "here": "BH₂* + H* → BH* + H₂(g), at neighbouring atoms of two dimers in one row (Ge–BH₂ and Ge–H)"}, {"series": "elimination from an adsorbed fragment, as the site's atoms change (reaction: BH₂* + H* → BH* + H₂(g); crystal: Si; face: (001)-2×1; cover of the other sites: H; site: neighbouring atoms of two dimers in one row)", "what_changes": "the site's atoms", "here": "at neighbouring atoms of two dimers in one row (Ge–BH₂ and Ge–H)"}, {"series": "elimination from an adsorbed fragment, as the site changes (reaction: BH₂* + H* → BH* + H₂(g); crystal: Si; face: (001)-2×1; cover of the other sites: H; site's atoms: Ge and Ge)", "what_changes": "the site", "here": "at neighbouring atoms of two dimers in one row (Ge–BH₂ and Ge–H)"}], "method": {"slab": "The slab has 7 atomic layers, and was built at the bulk's r²SCAN+rVV10 lattice constants. Its lowest two layers are held, as is the underside's ending of H. The top's reconstruction and cover were chosen, and weren't tested against others. For this record DFT relaxed all but the 64 held atoms of the slab's 162 (BGe₂Si₁₁₀H₄₉), in a periodic cell of 15.37 by 15.37 Å at 90° (2.36 nm²) that is 27.5 Å high.", "dft": "Plane-wave PAW DFT in our DFT code, with a cutoff of 510 eV (around which the plane waves fade out), the single k-point (0.25, 0.25), Gaussian smearing of 0.02 eV and a dipole correction. Each gas is one molecule in a box, at the same cutoff. Structures were converged on r²SCAN+rVV10's own forces, to 0.03 eV/Å unless a doubt says otherwise, by our optimiser, in which a learned potential only chooses the next point. Each energy is then a single point with a search for lower electronic states, magnetic ones included. The values in HSE06-D3(BJ), rev-vdW-DF2 and RPBE are such single points on r²SCAN+rVV10's structures, and not those methods' own minima or saddles. RPBE has no dispersion term, so can put a state that dispersion binds, as it does a large adsorbed molecule, far too high.", "search": "Paths were searched with the potential PET-MAD (PET-MAD-S 1.6, learned from r²SCAN without spin), with D3(BJ) added. From 4 choices of reacting atoms it relaxed 97 poses with the bonds half made, tried to climb from 11 of them to saddles, and drove the bonds from 26 other starts, and found 7 paths, repeats included. The choices were of these sorts: the group's H leaves with the other site's H; the group's H leaves with the other site's H, and its B atom bonds to that site. 2 of the lowest paths were then tried in DFT. The record gives one that runs downhill from the gas if there is one, and otherwise the lowest, preferring those without side reactions. Each saddle has a negative curvature in DFT, and was followed down on both sides. A lower path, or another reaction altogether, may exist.", "clusters": "A value “on a cluster” is the slab's in HSE06-D3(BJ), plus the named method's less HSE06-D3(BJ)'s on H25BGe2Si16, which is cut from each structure around the reacting atoms, with H on its 18 cut bonds. A gas is its own cluster. Those runs are our DFT code's, all-electron and scalar-relativistic, with the functionals in x2c-TZVPPall with added diffuse functions, and with no counterpoise correction. Whatever the cluster leaves out, such as most of a molecule's binding by dispersion, stays the hybrid's. As a test of the cut, the change from r²SCAN+rVV10 to HSE06-D3(BJ) in the barrier differs by 0.02 eV between cluster and slab, or 1% of that value.", "zero_point_terms": "They are harmonic, from the vibrations of 10 atoms at and around the reacting bonds, with all the others held. Each is for r²SCAN+rVV10's own states, and needn't suit a method whose value is between others. "}, "known_errors": ["This sort of step hasn't been checked against measurements. Where 17 of our saddles' energies from the gas were set against experiments, mostly for small molecules on silicon and metals, r²SCAN+rVV10 was off by 0.38 eV on average (70% of their mean size), and too low in 16. On the same structures the error was 0.30 eV (55%) in rev-vdW-DF2, 0.28 eV (51%) in RPBE.", "In 94 random steps of this kind, a second search with two to four times the tries found a path more than 0.1 eV lower, or one with no barrier, in 6, where barriers averaged 1.0 eV. Six slower ones hadn't ended, and neither search can find a mechanism that wasn't among its routes.", "On our structures, mostly of non-metals, VASP's single points repeated 133 of r²SCAN+rVV10's barriers to 0.008 eV on average (1% of their mean size), and 159 reaction energies to 0.012 eV (1%). A finer k-mesh moved such values by under 0.01 eV on average (under 1%), and by 0.17 eV at most.", "Energies are electronic ones, extrapolated to no smearing, with no zero-point, thermal or entropy terms and no spin–orbit coupling. They hold for this slab and coverage, and the slab's size wasn't varied for this case."], "doubts": ["Some of these results are doubtful; see the notes after them."], "reacting_bonds": {"site_and_mechanism": "the group's H leaves with the other site's H", "bonds_to_form": ["H162–H159"], "bonds_to_break": ["B160–H162", "Ge15–H159"]}, "outcome": "One saddle was found on the path.", "values": [{"quantity": "barrier"}, {"quantity": "reverse barrier"}, {"quantity": "reaction energy", "definition": "The energy of the products apart less that of the surface before the step. It's negative where the step releases energy. The surface after was relaxed from this path's end, and may not be in its lowest form.", "eV": {"r²SCAN+rVV10": 2.06, "HSE06-D3(BJ)": 2.17, "rev-vdW-DF2": 1.72, "RPBE": 1.6, "ωB97M-V on a cluster": 2.26}, "agreement": "The slab's 3 methods with dispersion agree on the sign, and span 0.45 eV, or 22% of r²SCAN+rVV10's value. RPBE, without dispersion, has the same sign as r²SCAN+rVV10.", "zero_point_term_to_add_eV": {"r²SCAN+rVV10": -0.19}}, {"quantity": "reaction energy to the lowest product found"}, {"quantity": "reaction energy before anything leaves", "definition": "The energy of the path's end less that of the surface before the step.", "eV": {"r²SCAN+rVV10": 2.0, "HSE06-D3(BJ)": 2.07, "rev-vdW-DF2": 1.66, "RPBE": 1.67, "ωB97M-V on a cluster": 2.18}, "agreement": "The slab's 3 methods with dispersion agree on the sign, and span 0.41 eV, or 20% of r²SCAN+rVV10's value. RPBE, without dispersion, has the same sign as r²SCAN+rVV10.", "zero_point_term_to_add_eV": {"r²SCAN+rVV10": -0.12}}, {"quantity": "desorption energy of what leaves", "definition": "The energy of the products apart less that of the path's end. It includes the surface's relaxation afterwards, and no barrier to it was searched for.", "eV": {"r²SCAN+rVV10": 0.06, "HSE06-D3(BJ)": 0.09, "rev-vdW-DF2": 0.06, "RPBE": -0.06, "ωB97M-V on a cluster": 0.08}, "agreement": "The slab's 3 methods with dispersion agree on the sign, and span 0.03 eV. RPBE, without dispersion, has the opposite sign to r²SCAN+rVV10.", "zero_point_term_to_add_eV": {"r²SCAN+rVV10": -0.07}}], "states": {"about": "All of these are r²SCAN+rVV10's, unless a key names another method. An atom's number is its place in the cell, and a bonded neighbour is any atom within about 1.3 times the sum of the covalent radii, which at a saddle can be a mere contact. Energies count from the surface before the step, with any arriving gas far away. An imaginary wavenumber is from DFT's curvature along a direction that the optimiser's model gave, so its size is a lower limit. Stiff vibrations are the harmonic ones above 1300 cm⁻¹, of the atoms around the reacting bonds alone. Bader's charges are left out where their basins were doubtful, and on a slab with covalent bonds between like atoms, where their signs can mislead. Löwdin's are on another scale, and are too positive by the electrons that their orbitals miss, as their mean shows. A slab's gap and edges are those of the whole thin slab at its k-points, surface states and underside included, so they aren't the material's own. Those points omit Γ, so they can overstate even the slab's gap, and serve only to compare states. Where a molecule has no bound empty level, its LUMO is a state of its box. The dipole is the whole cell's, and is positive where its positive end is on top.", "in_order": [{"state": "the surface before the step", "is": "a minimum", "energy_eV": 0.0, "lengths_Å": {"H162–H159": 2.32, "B160–H162": 1.19, "Ge15–H159": 1.53}, "stiff_vibrations_per_cm": [2090, 2162, 2549, 2679], "bonded_neighbours_Å": {"Ge15": "H159 1.53, Si31 2.37, Si27 2.40, Si16 2.45", "H159": "Ge15 1.53", "B160": "H162 1.19, H161 1.20, Ge11 1.97, Si27 2.33", "H162": "B160 1.19"}, "loewdin_charges_e": {"Ge15": 0.07, "H159": -0.01, "B160": -0.42, "H162": 0.07, "mean of all atoms": 0.04}, "gap_eV": {"r²SCAN+rVV10": 1.86, "HSE06-D3(BJ)": 2.32}, "band_edges_from_the_vacuum_eV": {"r²SCAN+rVV10": {"highest_filled": -5.42, "lowest_empty": -3.56}, "HSE06-D3(BJ)": {"highest_filled": -5.66, "lowest_empty": -3.34}}, "dipole_e_Å": 0.12}, {"state": "the path's start", "is": "a minimum", "energy_eV": 0.07, "lengths_Å": {"H162–H159": 3.04, "B160–H162": 1.19, "Ge15–H159": 1.53}, "other_bonds_since_the_reactants": "Si27–B160 parted"}, {"state": "the saddle", "is": "a saddle", "energy_eV": 2.9, "lengths_Å": {"H162–H159": 0.78, "B160–H162": 1.97, "Ge15–H159": 2.54}, "angles_deg": {"B160–H162–H159": 129, "Ge15–H159–H162": 150}, "imaginary_wavenumber_per_cm": 283, "stiff_vibrations_per_cm": [2140, 2730, 3645], "bonded_neighbours_Å": {"Ge15": "Si27 2.42, Si31 2.45, Si16 2.50", "H159": "H162 0.78", "B160": "H161 1.18, Ge11 1.91", "H162": "H159 0.78"}, "loewdin_charges_e": {"Ge15": -0.24, "H159": 0.08, "B160": 0.0, "H162": 0.02, "mean of all atoms": 0.04}, "gap_eV": {"r²SCAN+rVV10": 0.98, "HSE06-D3(BJ)": 1.3}, "dipole_e_Å": 0.27, "other_bonds_since_the_reactants": "Si27–B160 parted"}, {"state": "the path's end", "is": "a minimum", "energy_eV": 2.0, "lengths_Å": {"H162–H159": 0.75, "B160–H162": 3.4, "Ge15–H159": 3.2}, "stiff_vibrations_per_cm": [2135, 2681, 4352], "bonded_neighbours_Å": {"Ge15": "Si27 2.47, Si31 2.47, Si16 2.52", "H159": "H162 0.75", "B160": "H161 1.19, Ge11 1.93, Si23 2.01", "H162": "H159 0.75"}, "loewdin_charges_e": {"Ge15": -0.23, "H159": 0.03, "B160": -0.3, "H162": 0.02, "mean of all atoms": 0.04}, "gap_eV": {"r²SCAN+rVV10": 1.13, "HSE06-D3(BJ)": 1.51}, "dipole_e_Å": 0.14, "other_bonds_since_the_reactants": "Si23–B160 formed, and Si27–B160 parted"}, {"state": "the surface after the step", "is": "a minimum", "stiff_vibrations_per_cm": [2136, 2682], "bonded_neighbours_Å": {"Ge15": "Si27 2.46, Si31 2.47, Si16 2.52", "B160": "H161 1.19, Ge11 1.93, Si23 2.01"}, "loewdin_charges_e": {"Ge15": -0.23, "B160": -0.3, "mean of all atoms": 0.04}, "gap_eV": {"r²SCAN+rVV10": 1.12, "HSE06-D3(BJ)": 1.49}, "band_edges_from_the_vacuum_eV": {"r²SCAN+rVV10": {"highest_filled": -5.09, "lowest_empty": -3.97}, "HSE06-D3(BJ)": {"highest_filled": -5.25, "lowest_empty": -3.76}}, "dipole_e_Å": 0.14, "other_bonds_since_the_reactants": "Si23–B160 formed, and Si27–B160 parted"}, {"state": "the leaving gas", "is": "a molecule of H₂", "lengths_Å": {"H162–H159": 0.74}, "stiff_vibrations_per_cm": [4427], "bonded_neighbours_Å": {"H159": "H162 0.74", "H162": "H159 0.74"}, "loewdin_charges_e": {"H159": 0.04, "H162": 0.04, "mean of all atoms": 0.04}, "homo_lumo_gap_eV": {"r²SCAN+rVV10": 10.91, "HSE06-D3(BJ)": 11.49}}]}, "structures": {"about": "Positions in Å of the reacting groups and the atoms that hold them, with the vacuum along +z. The slab is periodic in its plane, so two bonded atoms may be printed a cell apart. The minima and saddles are r²SCAN+rVV10's.", "the path's start": "Ge11 8.37 7.66 15.07; Ge15 8.40 11.54 15.02; Si16 10.85 11.54 15.00; Si23 7.79 5.74 13.76; Si27 7.80 9.60 13.76; Si31 7.79 13.48 13.76; H159 7.84 11.55 16.46; B160 7.69 7.82 16.97; H161 6.94 7.02 17.43; H162 8.04 8.75 17.62", "the saddle": "Ge11 8.49 7.78 14.87; Ge15 8.26 11.53 15.35; Si16 10.74 11.53 15.03; Si23 7.77 5.72 13.74; Si27 7.83 9.82 13.71; Si31 7.79 13.38 13.81; H159 6.77 9.88 16.57; B160 7.22 7.40 16.25; H161 6.34 6.94 16.90; H162 6.44 9.18 16.63", "the path's end": "Ge11 8.61 7.99 15.10; Ge15 8.30 11.57 15.46; Si16 10.78 11.56 15.03; Si23 7.69 5.62 13.71; Si27 7.84 9.83 13.77; Si31 7.83 13.35 13.81; H159 6.05 9.72 16.80; B160 7.31 6.60 15.42; H161 6.35 6.36 16.07; H162 5.59 9.14 16.87"}, "notes_on_the_results": {"doubts": ["On this path the group's B atom doesn't bond to the site that has lost its H. So the path's reaction energy, and any reverse barrier, are those of a form that lies well above the lowest product.", "As the surface before the step was relaxed, Si27–B160 formed, so it may differ from its description.", "By the path's start, Si27–B160 parted too. The equation doesn't show that, and the energies include it.", "Another proposed path, which might be lower, came to nothing in DFT. It reacted in another way first. "]}, "run_times": ["relaxations with the learned potential PET-MAD and D3(BJ) (162 atoms): 64 s on 8 vCPUs (AMD EPYC).", "search for the step's paths with the learned potential PET-MAD and D3(BJ) (162 atoms): 8,366 s on 16 vCPUs (AMD EPYC).", "r²SCAN+rVV10 relaxation in our DFT code, with the learned potential PET-MAD choosing the steps, 3 runs (160 to 162 atoms): 67 to 320 s each on 16 vCPUs (AMD EPYC).", "r²SCAN+rVV10 single point in our DFT code, with a search for lower electronic states, 7 runs (160 to 162 atoms): 143 to 569 s each on 16 vCPUs (AMD EPYC, Intel Xeon).", "r²SCAN+rVV10 search for saddles and their ends in our DFT code, with the learned potential PET-MAD choosing the steps (162 atoms): 7,676 s on 16 vCPUs (AMD EPYC).", "r²SCAN+rVV10 relaxation of a molecule in our DFT code, with the learned potential PET-MAD choosing the steps (2 atoms): 27 s on 8 vCPUs (Intel Xeon).", "r²SCAN+rVV10 single point of a molecule in our DFT code, with a search for lower electronic states (2 atoms): 34 s on 8 vCPUs (Intel Xeon).", "rev-vdW-DF2 single point of a molecule in our DFT code, with a search for lower electronic states (2 atoms): 19 s on 8 vCPUs (Intel Xeon).", "RPBE single point of a molecule in our DFT code, with a search for lower electronic states (2 atoms): 12 s on 8 vCPUs (Intel Xeon).", "HSE06-D3(BJ) single point of a molecule in our DFT code, with a search for lower electronic states (2 atoms): 21 s on 8 vCPUs (Intel Xeon).", "rev-vdW-DF2 single point in our DFT code, with a search for lower electronic states, 2 runs (160 to 162 atoms): 78 to 101 s each on 16 vCPUs (AMD EPYC).", "RPBE single point in our DFT code, with a search for lower electronic states, 2 runs (160 to 162 atoms): 57 to 243 s each on 16 vCPUs (AMD EPYC, Intel Xeon).", "HSE06-D3(BJ) single point in our DFT code, with a search for lower electronic states (162 atoms): 20 s on one H200.", "rev-vdW-DF2 single points on 3 structures in our DFT code, with a search for lower electronic states (162 atoms): 332 s on 16 vCPUs (AMD EPYC).", "RPBE single points on 3 structures in our DFT code, with a search for lower electronic states (162 atoms): 206 s on 16 vCPUs (AMD EPYC).", "HSE06-D3(BJ) single points on 3 structures in our DFT code, with a search for lower electronic states (162 atoms): 65 s on one H200.", "r²SCAN+rVV10 force constants by finite differences in our DFT code, 4 runs (160 to 162 atoms): 750 to 1,320 s each on 16 vCPUs (AMD EPYC).", "r²SCAN+rVV10 force constants by finite differences in our DFT code (2 atoms): 50 s on 8 vCPUs (Intel Xeon).", "search for the lowest product with the learned potential PET-MAD and D3(BJ) (162 atoms): 349 s on 16 vCPUs (Intel Xeon).", "HSE06-D3(BJ) single point in our DFT code, with a search for lower electronic states (160 atoms): 1,460 s on 16 vCPUs (AMD EPYC 9755).", "a run of our DFT code that needed more memory (160 atoms): 3,804 s on 16 vCPUs (Intel Xeon).", "ωB97M-V single point in our DFT code, with a search for lower electronic states (160 atoms): 2,526 s on 32 vCPUs (Intel Xeon).", "single points of a molecule or a capped cluster in HSE06-D3(BJ), ωB97M-V, r²SCAN+rVV10, in a triple-zeta basis, in our DFT code, 4 runs (42 to 44 atoms): 94 to 124 s each on 16 vCPUs (AMD EPYC, Intel Xeon).", "single points of a molecule or a capped cluster in HSE06-D3(BJ), ωB97M-V, r²SCAN+rVV10, in a triple-zeta basis, in our DFT code (2 atoms): 6 s on 8 vCPUs (AMD EPYC)."]}